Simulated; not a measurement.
{"material": "amorphous SiO₂/largely crystalline HfO₂ with an oxide layer of 75% Zr and 25% Ti", "family": "dipole layers between amorphous silica and largely crystalline hafnia", "design": {"dopant": "Zr", "codopant": "Ti", "share": 25}, "added_cations_1e14_per_cm2": {"Ti": 1.81, "Zr": 5.44}, "method": "Learned potentials made this structure. NEP89 quenched the two films, and PET-MAD relaxed them, and then, with every mass set to 25 u, melted the middle of the stack at 5000 K, held it at 3200 K for 4.5 ps, cooled it to 1400 K in 9 ps and then to 100 K, and relaxed it. r²SCAN at 500 eV (PAW, Γ point, dipole correction) then relaxed it for up to 12 steps, towards 0.12 eV/Å. Atoms tagged 0 stayed where the potentials put them, and those tagged 2 moved as one body. The undoped stacks' and crystalline oxides' values were calculated beforehand in the DFT code, with the same PAW files. A threshold shift is the vacuum step of a blank, which is the same stack with a layer of HfO₂, less this stack's.", "check_against_measurements": "This method missed its check: for six elements, differences between mean shifts were 0.32 V off, where 0.25 was allowed and predicting no change gives 0.44. That supports a large change's direction, and not its size. The other quantities are unchecked. Measured with Ti alone, in other stacks: about +0.25 V for 1 nm of its oxide (Maeng et al., Applied Physics Letters 96, 082905, 2010). No measured shift was compared for Zr.", "limits": "There is no silicon channel, gate metal or fixed charge, and the layer was put at the interface by hand. The potentials have no explicit long-range electrostatics. PET-MAD's energies favour large dipoles more than r²SCAN's do, so it probably exaggerates differences between layers. The slab's free faces can set its gap. The melt's height is fixed by an assumed volume for each oxide, which the added thickness mostly repeats.", "note": "This is one small glass. Its step scatters from glass to glass by 0.6 to 1.2 V, depending on the layer, so only the mean of many is a prediction. A state's shares are as the DFT code divides it among the atoms, and another division would give other shares.", "zero_of_the_shifts": "The blank only adds HfO₂ to HfO₂, which should shift nothing, yet its vacuum step lies 0.26 ± 0.05 V from that of the stack with no layer, for an unknown cause. So the zero of these shifts is unsure by about that much, and those from the blank were mostly more negative than the measured ones. This layer's mean shift is negative from the blank and positive from the stack with no layer, so the calculation doesn't show which way it moves a threshold.", "threshold_shift_of_all_cells_V": {"mean": -0.047, "standard_error": 0.061, "cells": 127, "mean_from_the_stack_with_no_layer": 0.218}, "r2SCAN": {"vacuum_step_hafnia_less_silica_eV": -1.614, "slab_gap_eV": 3.879, "highest_filled_state_shares": {"Si": 0.01, "O": 0.95, "Hf": 0.02, "Ti": 0.01, "Zr": 0.01}, "lowest_empty_state_shares": {"Si": 0.0, "O": 0.23, "Hf": 0.02, "Ti": 0.69, "Zr": 0.06}, "threshold_shift_V": 0.347, "largest_force_left_eV_per_angstrom": 0.231, "dopants": {"Ti": {"effective_coordination_number": 4.36, "oxygen_bond_angstrom": 1.866, "share_of_its_oxygens_on_Si": 0.33, "share_of_its_oxygens_on_Hf": 0.33}, "Zr": {"effective_coordination_number": 4.69, "oxygen_bond_angstrom": 2.038, "share_of_its_oxygens_on_Si": 0.46, "share_of_its_oxygens_on_Hf": 0.43}}, "Si_O_Si_bridges": 39, "oxygens_on_one_Si": 18, "O_O_bonds": 0}, "structure_from_the_learned_potentials": {"cell_angstrom": [10.5, 10.5, 29.0], "elements": "Si O Si O O O O O O Si O O Si O O O Si O O O Si O O O Si O O O O O Si O Si Si Si Si Si Si O O O O O Si Si O O O Si O O Si O Si Si O O Si O Si O O O O Si O O O O O Si O O O O Hf O O O O Hf O O Hf O Hf Hf O O O O O Hf O Hf O Hf O Hf Hf Hf O Hf O Hf O Hf O Hf O O Hf O O Hf O Hf O O O O O O Hf Hf Hf Hf O O O O Hf O O O O O O O O O Hf O O O Ti Zr Zr Ti O O O O Zr Zr Zr O O O O O Zr O O O O O O", "tags": "110101100111101110000000111110101111000111001001001010011001101110010001122221121222121211112112111212122211222112112211121112211222222211112212111111111111111111111111", "positions_angstrom": [[9.228, 1.332, 13.036], [10.446, 9.805, 17.095], [9.562, 9.841, 6.443], [0.032, 8.386, 12.056], [8.583, 8.67, 5.835], [0.074, 1.6, 12.117], [2.669, 1.664, 11.852], [3.155, 3.699, 7.998], [9.185, 4.072, 5.738], [2.337, 4.838, 12.664], [2.668, 10.432, 10.067], [2.639, 9.468, 12.582], [7.632, 8.238, 9.656], [2.905, 9.26, 7.731], [3.636, 8.06, 10.067], [6.046, 3.029, 10.229], [2.575, 9.023, 9.298], [1.441, 1.63, 7.434], [7.373, 2.01, 5.918], [2.531, 6.176, 7.448], [7.741, 3.559, 6.369], [5.068, 5.57, 7.728], [2.299, 7.861, 5.508], [6.284, 1.317, 8.189], [3.204, 0.135, 11.597], [1.301, 2.708, 9.745], [9.988, 10.208, 10.181], [9.43, 1.885, 18.293], [7.686, 9.259, 16.31], [8.574, 0.166, 7.46], [6.16, 9.513, 15.61], [7.752, 3.458, 8.025], [3.509, 6.731, 11.017], [7.039, 2.463, 9.106], [8.537, 0.368, 10.463], [4.836, 1.716, 15.207], [7.122, 0.737, 6.933], [2.515, 6.272, 5.831], [0.587, 4.054, 7.454], [2.19, 6.387, 12.016], [6.176, 8.909, 14.091], [3.542, 5.559, 9.874], [2.121, 0.061, 5.53], [1.067, 1.28, 5.865], [7.969, 4.14, 13.905], [4.037, 5.784, 5.354], [10.129, 0.573, 5.531], [1.167, 8.294, 9.593], [3.575, 5.255, 8.282], [0.416, 9.106, 6.955], [8.238, 0.482, 12.057], [7.108, 8.424, 6.534], [9.134, 5.237, 14.09], [5.492, 5.781, 6.168], [1.964, 9.177, 6.405], [6.716, 7.618, 10.804], [4.582, 7.075, 12.174], [1.657, 3.068, 8.17], [7.347, 8.009, 8.094], [1.282, 2.423, 11.364], [9.156, 7.748, 9.884], [6.373, 9.893, 6.375], [3.813, 4.383, 12.205], [1.218, 3.905, 11.999], [10.362, 8.64, 10.478], [0.985, 2.749, 5.156], [1.237, 5.369, 5.282], [8.355, 1.823, 9.83], [6.233, 7.219, 5.902], [6.572, 4.59, 5.842], [0.334, 4.105, 5.853], [6.8, 4.548, 12.854], [0.946, 9.862, 14.768], [2.407, 8.214, 22.024], [0.644, 3.281, 23.839], [4.156, 7.101, 22.31], [5.901, 5.694, 21.825], [0.771, 9.622, 19.92], [4.113, 1.662, 20.148], [7.66, 0.474, 23.776], [5.752, 0.34, 19.769], [4.152, 3.285, 23.837], [0.65, 0.472, 23.781], [4.15, 1.85, 22.312], [0.742, 1.601, 20.223], [0.656, 7.098, 22.317], [9.399, 5.537, 19.622], [7.648, 3.284, 23.835], [7.709, 4.237, 20.058], [2.005, 7.22, 15.128], [6.187, 9.145, 18.87], [2.544, 1.639, 18.072], [9.398, 4.434, 23.412], [0.601, 6.871, 20.135], [5.848, 5.517, 19.756], [2.394, 0.437, 21.827], [9.588, 0.436, 19.721], [2.547, 4.275, 17.799], [7.68, 2.868, 18.617], [2.398, 4.433, 23.412], [2.39, 0.384, 19.683], [5.9, 2.965, 22.017], [9.375, 6.021, 15.878], [4.148, 5.725, 23.778], [0.646, 1.847, 22.31], [4.162, 8.533, 23.839], [7.6, 7.954, 18.104], [2.402, 7.005, 18.181], [5.901, 4.435, 23.406], [7.655, 8.534, 23.836], [5.906, 8.217, 22.015], [4.2, 8.255, 18.328], [7.674, 1.37, 20.163], [9.399, 5.694, 21.831], [2.394, 5.513, 19.594], [7.51, 6.564, 16.426], [9.409, 9.686, 23.408], [9.409, 8.215, 22.023], [6.046, 4.188, 18.122], [0.617, 4.396, 19.543], [8.873, 9.215, 19.052], [0.66, 8.53, 23.844], [5.195, 2.227, 13.714], [4.133, 2.918, 18.277], [0.506, 3.402, 17.647], [7.651, 1.85, 22.306], [5.909, 9.683, 23.407], [7.64, 6.811, 19.973], [4.022, 9.643, 19.828], [5.903, 0.441, 21.825], [7.647, 5.726, 23.784], [7.656, 7.1, 22.311], [4.152, 0.474, 23.78], [2.397, 2.962, 22.027], [9.404, 0.44, 21.82], [2.392, 5.689, 21.829], [0.583, 5.067, 16.427], [2.405, 9.538, 17.876], [5.697, 6.712, 18.111], [4.211, 5.784, 15.884], [0.65, 5.722, 23.789], [2.407, 9.683, 23.412], [5.993, 0.629, 15.607], [9.398, 2.968, 22.018], [9.83, 7.813, 15.055], [2.389, 5.636, 15.806], [5.698, 8.689, 12.17], [1.816, 0.458, 16.291], [9.539, 9.567, 15.534], [4.17, 6.874, 20.148], [9.214, 0.446, 14.387], [5.938, 1.699, 18.323], [9.052, 4.353, 17.83], [5.438, 3.348, 12.134], [5.97, 5.203, 16.378], [1.331, 8.352, 13.563], [5.012, 8.831, 16.544], [8.58, 2.748, 13.389], [2.202, 4.736, 14.251], [0.754, 2.089, 16.204], [7.407, 9.836, 9.949], [0.665, 8.286, 18.477], [3.431, 0.906, 15.275], [4.122, 4.34, 19.796], [4.709, 2.972, 16.261], [9.577, 6.943, 17.972], [7.294, 4.031, 15.389], [4.811, 10.43, 11.675]]}, "structure_after_r2SCAN": {"cell_angstrom": [10.5, 10.5, 29.0], "elements": "Si O Si O O O O O O Si O O Si O O O Si O O O Si O O O Si O O O O O Si O Si Si Si Si Si Si O O O O O Si Si O O O Si O O Si O Si Si O O Si O Si O O O O Si O O O O O Si O O O O Hf O O O O Hf O O Hf O Hf Hf O O O O O Hf O Hf O Hf O Hf Hf Hf O Hf O Hf O Hf O Hf O O Hf O O Hf O Hf O O O O O O Hf Hf Hf Hf O O O O Hf O O O O O O O O O Hf O O O Ti Zr Zr Ti O O O O Zr Zr Zr O O O O O Zr O O O O O O", "tags": "110101100111101110000000111110101111000111001001001010011001101110010001122221121222121211112112111212122211222112112211121112211222222211112212111111111111111111111111", "positions_angstrom": [[9.445, 1.627, 12.953], [10.912, 10.247, 16.884], [9.562, 9.841, 6.443], [0.049, 8.407, 12.024], [8.583, 8.67, 5.835], [0.292, 1.74, 12.047], [2.892, 1.77, 11.775], [3.155, 3.699, 7.998], [9.185, 4.072, 5.738], [2.607, 4.998, 12.626], [2.9, 10.565, 9.945], [2.706, 9.574, 12.358], [7.754, 8.082, 9.639], [2.905, 9.26, 7.731], [3.824, 8.142, 9.981], [6.159, 3.211, 10.17], [2.713, 9.107, 9.305], [1.441, 1.63, 7.434], [7.373, 2.01, 5.918], [2.531, 6.176, 7.448], [7.741, 3.559, 6.369], [5.068, 5.57, 7.728], [2.299, 7.861, 5.508], [6.284, 1.317, 8.189], [3.41, 0.246, 11.488], [1.357, 2.788, 9.744], [10.019, 10.207, 10.142], [9.95, 2.286, 17.914], [8.136, 9.622, 16.036], [8.574, 0.166, 7.46], [6.65, 9.818, 15.268], [7.752, 3.458, 8.025], [3.679, 6.853, 10.973], [7.058, 2.457, 9.087], [8.594, 0.332, 10.55], [5.322, 2.011, 14.828], [7.122, 0.737, 6.933], [2.515, 6.272, 5.831], [0.587, 4.054, 7.454], [2.365, 6.544, 11.996], [6.682, 9.081, 13.813], [3.585, 5.646, 9.855], [2.121, 0.061, 5.53], [1.067, 1.28, 5.865], [8.544, 4.569, 13.648], [4.037, 5.784, 5.354], [10.129, 0.573, 5.531], [1.326, 8.38, 9.662], [3.575, 5.255, 8.282], [0.416, 9.106, 6.955], [8.457, 0.62, 12.134], [7.108, 8.424, 6.534], [9.807, 5.572, 13.71], [5.492, 5.781, 6.168], [1.964, 9.177, 6.405], [6.844, 7.324, 10.689], [4.749, 7.275, 12.12], [1.657, 3.068, 8.17], [7.347, 8.009, 8.094], [1.516, 2.545, 11.345], [9.321, 7.728, 9.747], [6.373, 9.893, 6.375], [4.099, 4.644, 12.119], [1.514, 4.021, 11.996], [10.456, 8.655, 10.446], [0.985, 2.749, 5.156], [1.237, 5.369, 5.282], [8.297, 1.715, 9.82], [6.233, 7.219, 5.902], [6.572, 4.59, 5.842], [0.334, 4.105, 5.853], [7.196, 5.129, 12.929], [1.277, 10.169, 14.494], [2.965, 8.608, 21.633], [1.202, 3.675, 23.448], [4.714, 7.495, 21.92], [6.459, 6.088, 21.434], [1.3, 9.982, 19.537], [4.673, 2.034, 19.76], [8.218, 0.868, 23.385], [6.299, 0.704, 19.387], [4.71, 3.679, 23.446], [1.208, 0.866, 23.391], [4.707, 2.244, 21.921], [1.306, 1.994, 19.791], [1.214, 7.492, 21.926], [9.933, 5.919, 19.274], [8.205, 3.678, 23.444], [8.214, 4.603, 19.696], [2.433, 7.513, 14.956], [6.658, 9.476, 18.52], [3.176, 1.914, 17.65], [9.956, 4.827, 23.021], [1.166, 7.257, 19.762], [6.384, 5.863, 19.382], [2.952, 0.831, 21.436], [10.127, 0.8, 19.312], [3.076, 4.587, 17.468], [8.2, 3.247, 18.236], [2.955, 4.827, 23.021], [2.926, 0.734, 19.294], [6.457, 3.359, 21.626], [9.78, 6.189, 15.637], [4.706, 6.118, 23.387], [1.203, 2.241, 21.919], [4.72, 8.927, 23.448], [8.106, 8.329, 17.783], [2.936, 7.291, 17.786], [6.458, 4.828, 23.015], [8.213, 8.927, 23.446], [6.464, 8.611, 21.624], [4.71, 8.614, 17.967], [8.217, 1.755, 19.774], [9.956, 6.087, 21.44], [2.947, 5.852, 19.249], [7.988, 7.003, 16.1], [9.966, 10.08, 23.017], [9.967, 8.609, 21.632], [6.572, 4.548, 17.724], [1.153, 4.779, 19.22], [9.308, 9.609, 18.766], [1.218, 8.924, 23.453], [5.69, 2.579, 13.36], [4.691, 3.252, 17.893], [1.02, 3.729, 17.358], [8.209, 2.243, 21.915], [6.466, 10.077, 23.016], [8.164, 7.176, 19.621], [4.543, 10.018, 19.455], [6.461, 0.835, 21.434], [8.204, 6.12, 23.393], [8.213, 7.494, 21.92], [4.71, 0.868, 23.389], [2.955, 3.355, 21.636], [9.962, 0.834, 21.43], [2.95, 6.083, 21.438], [1.058, 5.422, 16.23], [2.908, 9.836, 17.488], [6.194, 7.045, 17.74], [4.715, 6.119, 15.566], [1.208, 6.116, 23.398], [2.965, 10.077, 23.021], [6.489, 0.929, 15.168], [9.956, 3.362, 21.628], [10.267, 8.117, 14.908], [2.883, 5.962, 15.676], [6.019, 8.771, 11.963], [2.317, 0.791, 15.898], [10.006, 9.938, 15.337], [4.699, 7.243, 19.775], [9.543, 0.972, 14.416], [6.494, 2.036, 17.925], [9.571, 4.758, 17.529], [5.884, 3.918, 12.014], [6.501, 5.631, 16.018], [1.493, 8.446, 13.414], [5.473, 9.197, 16.198], [8.789, 3.11, 13.012], [2.605, 4.927, 14.212], [1.326, 2.459, 15.886], [7.486, 9.638, 10.274], [1.214, 8.613, 18.11], [3.918, 1.207, 14.849], [4.676, 4.692, 19.426], [5.26, 3.271, 15.876], [10.081, 7.322, 17.655], [8.183, 4.552, 15.266], [4.994, 10.462, 11.621]]}, "run_times": ["melt and quench of 2 cells with the learned potential PET-MAD, 64 runs (168 atoms): 2,771 to 4,837 s each on 4 vCPUs (AMD EPYC, Intel Xeon).", "r²SCAN relaxation, 128 runs (168 atoms): 106 to 725 s each on 16 vCPUs (AMD EPYC, Intel Xeon).", "HSE06 single point, 4 runs (168 atoms): 511 to 561 s each on 16 vCPUs (AMD EPYC)."]}